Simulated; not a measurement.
{"formula": "Ag3SiF7", "space_group": "Cm", "property": "surface energy and band edges", "of": {"face": "(1 1 0)", "terminations": ["AgF, with F at 1.10 Å beneath it as cut", "F, with Ag at 0.38 Å beneath it as cut"]}, "method": {"name": "r²SCAN on a slab", "program": "dft"}, "notes": ["The cut breaks 10.3 Ag–F (2.22 to 2.63 Å) bonds per nm², besides 17.2 Ag–F (2.67 to 3.00 Å) contacts, for the two new faces together.", "The slab's two sides differ, so its energy and stress are their means, and any pair of numbers is in the order of the terminations.", "The slab is bare and stoichiometric. A learned potential (PET-OMat) chose its cut.", "The remaining notes are on the crystal's structure and ground state.", "r²SCAN puts Cu's and Ag's filled d levels too high, so such a compound's gap is typically 1 to 2 eV too narrow, and can close."], "caution": "Some of these results are doubtful; see the notes after them.", "values": {"mean_surface_energy_J_per_m2": null, "ionisation_energy_eV": null, "electron_affinity_eV": null}, "structure": {"cell": {"a": 7.152, "b": 7.198, "c": 5.945, "beta": 111.52}, "sites": [["Ag", "2a", 0, 0, 0], ["Ag", "4b", 0.0599, 0.2254, 0.4437], ["Si", "2a", 0.5027, 0, 0.9668], ["F", "2a", -0.0767, 0, 0.5881], ["F", "2a", 0.3993, 0, 0.1877], ["F", "2a", 0.6093, 0, 0.7573], ["F", "4b", 0.168, 0.3337, 0.1284], ["F", "4b", 0.3427, 0.1677, 0.8193]], "relaxed_in": "r²SCAN", "starting_structure": "a calculated one from the Alexandria database", "slab": {"atoms": 55, "thickness_A": 24.4, "surface_cell": {"a": 5.07, "b": 5.95, "gamma": 105.0}}}, "ground_state": {"method": "r²SCAN", "program": "dft", "energy_above_hull_meV_per_atom": 26, "magnetic_order": "none"}, "notes_on_the_results": {"notes": ["As cut, the slab has an electric field inside, from a polar cut or from charge that passes between its sides, and it wasn't relaxed. Another termination of this face needn't have one. Such a field tilts a slab's levels, and makes its energy depend on its thickness. So its figures are unreliable, and none is given as a value.", "The remaining notes are on the crystal's structure and ground state.", "The crystal's relaxation moved far from the starting structure."], "on_the_method": {"known_error": "None applies, since it gives no value."}}, "run_times": {"this_property": ["The learned potential PET-OMat, first guess at the structure, which DFT may not use (11 atoms): 11 s on 4 vCPUs (AMD EPYC).", "The learned potential PET-OMat, screening and relaxations of candidate slabs, 6 runs (at most 128 atoms): from 2.1 min (1 face) to 7.6 min (13 faces) on 16 vCPUs, summing to 22 min.", "r²SCAN single point, 26 runs: from 22 s (66 atoms, 12 k-points, cell with vacuum) to 9.8 min (77 atoms, 72 k-points, cell with vacuum) on 16 vCPUs, summing to 78 min.", "r²SCAN single point, 7 runs: from 15 s (11 atoms, 80 k-points) to 46 s (44 atoms, 6 k-points, cell with vacuum) on 4 vCPUs (Intel Xeon), summing to 2.5 min.", "r²SCAN relaxation in a fixed cell, 2 runs (9 k-points, cell with vacuum): 62 s (44 atoms, 12 steps) and 97 s (66 atoms, 9 steps) on 16 vCPUs (Intel Xeon).", "r²SCAN single point with band energies (66 atoms, 12 k-points, bands at 29 k-points, cell with vacuum): 2.4 min on 16 vCPUs (Intel Xeon).", "r²SCAN single point with band energies, 2 runs (11 atoms, bands at 1 k-point): 11 s (45 k-points) and 14 s (75 k-points) on 4 vCPUs (Intel Xeon).", "HSE06 single point with band energies (11 atoms, 75 k-points, bands at 2 k-points): 26 s on 16 vCPUs (Intel Xeon).", "HSE06 single point (44 atoms, 6 k-points, cell with vacuum): 2.1 min on 16 vCPUs (Intel Xeon).", "Together these used 29 vCPU-hours.", "These runs were for 10 cuts of its faces together."]}}